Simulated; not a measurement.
{"formula": "Hf2MoIr", "space_group": "P4/mmm", "property": "plasma frequency and Fermi velocity", "method": {"name": "r²SCAN", "program": "The DFT code and BoltzTraP2 26.3.1", "known_error": "In our tests on 28 metals, its plasma frequencies missed the measured ones by 13% in the median and were mostly too high, most of all in the magnets Fe and FeSn, at 1.7 and 2.6 times the measured."}, "notes": ["BoltzTraP2 interpolated the bands from 1695 irreducible k-points. The sums over the Fermi surface are at 300 K, without spin–orbit coupling. The plasma frequency is Drude's, unscreened. All electrons are taken to have one mean free path λ, which isn't calculated. Correlations that make electrons heavier are left out."], "caution": "The crystal's structure or ground state is in some doubt; see the notes after the results.", "structure": {"cell": {"a": 3.281, "c": 6.569}, "sites": [["Hf", "2g", 0, 0, 0.2496], ["Mo", "1c", 0.5, 0.5, 0], ["Ir", "1d", 0.5, 0.5, 0.5]], "relaxed_in": "r²SCAN", "starting_structure": "a calculated one from the Alexandria database"}, "values": {"plasma_frequency_eV": 4.61, "rms_fermi_velocity_1e5_m_per_s": 4.4, "resistivity_times_mean_free_path_1e-16_ohm_m2": 11.2, "lowest_plasma_frequency_eV": 4.04, "highest_plasma_frequency_eV": 4.87, "resistivity_times_mean_free_path_along_best_axis_1e-16_ohm_m2": 9.67, "resistivity_times_mean_free_path_along_worst_axis_1e-16_ohm_m2": 16.2}, "ground_state": {"method": "r²SCAN", "program": "dft", "energy_above_hull_meV_per_atom": 65, "magnetic_order": "none"}, "notes_on_the_results": {"notes": ["The plasma frequency is 4.87 eV in the ab plane and 4.04 along c, with a root mean square of 4.61. On their own k-mesh, these sums have 0.74 states per eV and atom at the Fermi level.", "The resistivity times λ is 9.67 × 10⁻¹⁶ Ω m² in the ab plane and 16.2 along c, with a harmonic mean of 11.2.", "The remaining notes are on the crystal's structure and ground state.", "Another structure of this formula, one from the Materials Project in space group Fm-3m, lies 53 meV per atom below the crystal."]}, "run_times": {"this_property": ["r²SCAN single point with band energies, 6 runs (4 atoms, 576 k-points): from 16 s to 31 s (both of those: bands at 320 k-points) on 4 vCPUs, summing to 2.4 min.", "r²SCAN single point with band energies (4 atoms, 576 k-points, bands at 1,695 k-points): 27 s on 16 vCPUs (Intel Xeon).", "BoltzTraP2, band interpolation and Boltzmann transport, 4 runs (4 atoms): from 6 s (4 bands, 108 irreducible k-points) to 22 s (6 bands, 1,695 irreducible k-points) on 4 vCPUs (Intel Xeon), summing to 44 s.", "Together these used 20 vCPU-minutes."]}}